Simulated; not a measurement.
{"formula": "CaAu8Bi3", "space_group": "R3m", "property": "Mössbauer parameters", "of": {"nucleus": "197Au"}, "method": {"name": "r²SCAN", "program": "dft", "known_error": "Those of linear gold(I) were 11 to 38% too small, and those of square-planar gold(III) up to 1.9 mm/s off, most of all where the measured one is near zero."}, "notes": ["Spin–orbit coupling is left out, which can move the gradients at and beside Au and Bi. In our tests it moved some heavy elements' by next to nothing, and Bi's in Bi₂Se₃ by over half."], "values": {"sites": {"Au1": {"isomer_shift_mm_per_s": null, "quadrupole_splitting_mm_per_s": -2.54, "Vzz_1e21_V_per_m2": -23.9, "asymmetry": 0, "Vzz_axis": "along c"}, "Au2": {"isomer_shift_mm_per_s": null, "quadrupole_splitting_mm_per_s": -2.85, "Vzz_1e21_V_per_m2": -26.9, "asymmetry": 0, "Vzz_axis": "along c"}, "Au3": {"isomer_shift_mm_per_s": null, "quadrupole_splitting_mm_per_s": -2.85, "Vzz_1e21_V_per_m2": -26.8, "asymmetry": 0.15, "Vzz_axis": "at 33° to its shortest bond (to Au)"}, "Au4": {"isomer_shift_mm_per_s": null, "quadrupole_splitting_mm_per_s": -2.55, "Vzz_1e21_V_per_m2": -24.0, "asymmetry": 0.12, "Vzz_axis": "at 34° to its shortest bond (to Au)"}}}, "structure": {"cell": {"a": 5.67, "c": 27.783}, "sites": [["Ca", "3a", 0, 0, 0], ["Au", "3a", 0, 0, 0.1897], ["Au", "3a", 0, 0, 0.6884], ["Au", "9b", 0.1659, 0.8341, 0.2738], ["Au", "9b", 0.168, 0.832, 0.7708], ["Bi", "3a", 0, 0, 0.382], ["Bi", "3a", 0, 0, 0.5033], ["Bi", "3a", 0, 0, 0.8719]], "relaxed_in": "r²SCAN", "starting_structure": "a calculated one from the Alexandria database"}, "ground_state": {"method": "r²SCAN", "program": "dft", "energy_above_hull_meV_per_atom": 28, "magnetic_order": "none"}, "notes_on_the_results": {"notes": ["The parameters are for atoms at rest. Velocities are for the γ ray of 77.3 keV. The splitting has the sign of eQVzz, for the ground level's tabulated quadrupole moment Q of +547 mb (Stone, IAEA, INDC(NDS)-0833, 2021). A site's number counts its element's sites in the structure's order.", "At Au1 the isomer shift comes out as +0.52 mm/s.", "At Au2 the isomer shift comes out as +1.34 mm/s.", "At Au3 the isomer shift comes out as +1.24 mm/s.", "At Au4 the isomer shift comes out as +0.55 mm/s.", "By Löwdin's projections in the DFT code, Au2's d orbitals hold 9.73 electrons, and dxy + dx²−y² − (dxz + dyz)/2 − dz² is +0.03, with z along the axis of Vzz; Au3's d orbitals hold 9.74 electrons, and dxy + dx²−y² − (dxz + dyz)/2 − dz² is +0.02, with z along the axis of Vzz; Au4's d orbitals hold 9.74 electrons, and dxy + dx²−y² − (dxz + dyz)/2 − dz² is +0.01, with z along the axis of Vzz. These counts move charge from anions to cations, so they compare only between sites with like neighbours, and to about 0.03 electron. A positive imbalance makes Vzz more positive, but uneven p orbitals, which aren't counted, often outweigh it.", "The isomer shift is against a source in Pt, from the density at the nucleus by a straight line that is fitted to the measured shifts of 12 sites. It misses those by nearly a fifth of their range, so the shift isn't given as a value.", "The remaining notes are on the crystal's structure and ground state.", "Spin–orbit coupling takes the ground state's density of states at the Fermi level from 0.25 to 0.31 per eV per atom."]}, "run_times": {"this_property": ["r²SCAN single point with electric field gradients (12 atoms, 864 k-points): 68 s on 4 vCPUs (Intel Xeon).", "r²SCAN single point with electric field gradients on a coarser k-mesh as a check (12 atoms, 392 k-points): 52 s on 4 vCPUs (Intel Xeon).", "r²SCAN single point (12 atoms, 392 k-points): 60 s on 4 vCPUs (AMD EPYC).", "Together these used 12 vCPU-minutes."]}}